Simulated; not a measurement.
{"formula": "CuAlSiSe4", "space_group": "I-4", "property": "phonon spectrum", "method": {"name": "harmonic phonons by finite displacements in r²SCAN", "program": "The DFT code for the forces and phonopy 4.13 for the interpolation, with our own scripts for the force constants and sums", "known_error": "In our tests of r²SCAN on insulators without moments, the highest optical frequency at Γ, without any longitudinal shift, was typically 1.3% from the measured one (91 crystals) and the entropy at 298 K 1.2% (62), with nine in ten within about 6 and 4%, but one soft polar mode was 30% too low."}, "notes": ["The force constants are from frozen waves at 4 distinct wavevectors, on a superlattice that is at least 11 Å across.", "The LO–TO splitting is from Born charges and ε∞ found by perturbation theory with r²SCAN.", "The optical frequencies at Γ are without the shift of the longitudinal modes.", "The sums over the modes are given whether or not the crystal survives to each temperature, and leave out anharmonicity and thermal expansion.", "An instability between the calculated wavevectors could be missed, as could a weak one to a uniform strain.", "The Debye temperature is that of a Debye spectrum with the same mean frequency, and can lie far from the usual one, which rests on the sound waves.", "The dispersion's lines are in the reciprocal axes of the conventional cell, and run from Γ up to the wave that doubles the primitive cell. A point with * is interpolated, which is least sure for the lowest branches, and can make a real mode imaginary. At ζ = 0 the longitudinal modes have their shift for that direction.", "Wavevectors q are in the reciprocal axes of the conventional cell.", "The remaining notes are on the crystal's structure and ground state.", "r²SCAN puts Cu's and Ag's filled d levels too high, so such a compound's gap is typically 0.6 to 1.1 eV too narrow, and can close."], "structure": {"cell": {"a": 5.627, "c": 10.281}, "sites": [["Cu", "2a", 0, 0, 0], ["Al", "2b", 0, 0, 0.5], ["Si", "2c", 0, 0.5, 0.25], ["Se", "8g", 0.2443, 0.2537, 0.367]], "relaxed_in": "r²SCAN", "starting_structure": "a calculated one, made by putting other elements into a structure from the Materials Project or the Crystallography Open Database and relaxing it with the learned potential PET-OMat"}, "values": {"has_imaginary_modes": false, "highest_frequency_cm-1": 443, "optical_frequencies_at_gamma_cm-1": [74, 74, 102, 128, 128, 140, 151, 177, 177, 186, 193, 223, 335, 342, 342, 387, 417, 417], "highest_longitudinal_frequency_at_gamma_cm-1": 436, "frequencies_at_zone_boundary_cm-1": {"q = (1/2, 0, 1/2)": [53, 64, 69, 76, 88, 105, 113, 117, 144, 152, 159, 176, 187, 197, 218, 335, 343, 360, 385, 425, 440], "q = (1/2, 1/2, 0)": [60, 60, 67, 72, 83, 87, 110, 110, 154, 158, 166, 174, 182, 210, 216, 339, 343, 362, 397, 424, 437], "q = (0, 0, 1)": [62, 62, 80, 90, 90, 99, 99, 113, 125, 146, 173, 173, 177, 209, 209, 339, 339, 364, 400, 443, 443]}, "dispersion_cm-1": {"(ζ, 0, 0)": {"ζ = 0": [0, 0, 0, 74, 75, 102, 128, 129, 140, 151, 177, 178, 186, 193, 223, 335, 342, 360, 387, 417, 436], "ζ = 1/4*": [38, 40, 52, 72, 79, 98, 122, 124, 140, 151, 173, 177, 190, 192, 221, 333, 343, 360, 386, 420, 437], "ζ = 1/2*": [61, 67, 69, 73, 87, 96, 112, 119, 145, 149, 166, 174, 186, 198, 217, 336, 343, 358, 387, 425, 440], "ζ = 3/4*": [63, 68, 77, 81, 89, 98, 102, 116, 136, 153, 167, 173, 180, 205, 212, 340, 344, 357, 394, 436, 443], "ζ = 1": [62, 62, 80, 90, 90, 99, 99, 113, 125, 146, 173, 173, 177, 209, 209, 339, 339, 364, 400, 443, 443]}, "(ζ, ζ, 0)": {"ζ = 0": [0, 0, 0, 74, 75, 102, 128, 129, 140, 151, 177, 178, 186, 193, 223, 335, 342, 360, 387, 417, 436], "ζ = 1/8*": [25, 30, 39, 74, 76, 100, 124, 125, 140, 152, 176, 176, 189, 193, 222, 334, 343, 361, 386, 420, 434], "ζ = 1/4*": [45, 55, 64, 74, 80, 94, 114, 120, 142, 153, 172, 174, 191, 196, 220, 334, 343, 362, 387, 427, 431], "ζ = 3/8*": [56, 66, 68, 71, 82, 92, 104, 117, 150, 154, 168, 173, 186, 204, 218, 338, 343, 362, 393, 426, 434], "ζ = 1/2": [60, 60, 67, 72, 83, 87, 110, 110, 154, 158, 166, 174, 182, 210, 216, 339, 343, 362, 397, 424, 437]}, "(0, 0, ζ)": {"ζ = 0": [0, 0, 0, 74, 74, 102, 128, 128, 140, 154, 177, 177, 186, 195, 223, 342, 342, 367, 400, 417, 417], "ζ = 1/4*": [22, 22, 35, 74, 74, 100, 126, 126, 138, 155, 177, 177, 185, 196, 221, 341, 341, 366, 400, 421, 421], "ζ = 1/2*": [43, 43, 65, 76, 76, 97, 119, 119, 132, 155, 175, 175, 182, 199, 218, 340, 340, 365, 400, 431, 431], "ζ = 3/4*": [58, 58, 79, 82, 82, 103, 109, 109, 127, 151, 174, 174, 178, 204, 214, 339, 339, 364, 400, 440, 440], "ζ = 1": [62, 62, 80, 90, 90, 99, 99, 113, 125, 146, 173, 173, 177, 209, 209, 339, 339, 364, 400, 443, 443]}}, "density_of_states": {"bin_width_cm-1": 25, "percent_of_modes": [0, 2, 13, 12, 11, 4, 13, 8, 7, 0, 0, 0, 0, 10, 5, 5, 1, 9]}, "mean_frequency_cm-1": 200, "mean_frequency_by_element_cm-1": {"Cu": 117, "Al": 308, "Si": 360, "Se": 154}, "debye_temperature_of_the_mean_frequency_K": 384, "widest_gap_cm-1": 110, "branch_groups": [{"branches": 15, "range_cm-1": [0, 223], "kinetic_energy_percent": {"Se": 73, "Cu": 20}}, {"branches": 2, "range_cm-1": [333, 345], "kinetic_energy_percent": {"Al": 66, "Se": 24}}, {"branches": 1, "range_cm-1": [355, 367], "kinetic_energy_percent": {"Al": 76, "Se": 20}}, {"branches": 1, "range_cm-1": [385, 400], "kinetic_energy_percent": {"Si": 70, "Al": 16, "Se": 14}}, {"branches": 2, "range_cm-1": [417, 443], "kinetic_energy_percent": {"Si": 77, "Se": 14}}], "zero_point_energy_meV_per_atom": 37.2, "vibrational_free_energy_meV_per_atom": {"50 K": 37, "100 K": 32, "200 K": 14, "298 K": -15, "600 K": -145, "1000 K": -376}, "vibrational_entropy_J_per_K_mol_atoms": {"50 K": 4.1, "100 K": 11.6, "200 K": 23.8, "298 K": 32.4, "600 K": 48.9, "1000 K": 61.4}, "isochoric_heat_capacity_J_per_K_mol_atoms": {"50 K": 7.5, "100 K": 14.3, "200 K": 20.4, "298 K": 22.6, "600 K": 24.3, "1000 K": 24.7}, "isochoric_specific_heat_at_298_K_J_per_g_K": 0.364, "mean_on_site_force_constant_N_per_m": {"Cu": 61, "Al": 167, "Si": 238, "Se": 146}, "rms_displacement_along_one_axis_at_298_K_Å": {"Cu": 0.128, "Al": 0.099, "Si": 0.094, "Se": 0.1}, "rms_displacement_along_one_axis_at_0_K_Å": {"Cu": 0.053, "Al": 0.052, "Si": 0.049, "Se": 0.043}, "rms_displacement_by_axis_at_298_K_Å": {"Cu": {"c": 0.124, "perpendicular to c": 0.13}, "Al": {"c": 0.101, "perpendicular to c": 0.097}, "Si": {"c": 0.089, "perpendicular to c": 0.097}, "Se": {"c": 0.104, "perpendicular to c": 0.098}}}, "ground_state": {"method": "r²SCAN", "program": "dft", "energy_above_hull_meV_per_atom": 9, "magnetic_order": "none"}, "notes_on_the_results": {"notes": ["The zone's boundary is listed only where a wave doubles the cell. The softest mode there has 67% of its kinetic energy on Se and 22% on Cu."]}, "run_times": {"this_property": ["r²SCAN single point, 51 runs: from 15 s (7 atoms, 128 k-points) to 53 s (14 atoms, 64 k-points) on 4 vCPUs (AMD EPYC), summing to 30 min.", "r²SCAN DFPT permittivity and Born charges with their ground state (7 atoms, 5×5×5 k-mesh, further k-points of its own for the field's response): 17 s on 16 vCPUs (AMD EPYC).", "phonopy, phonon spectrum and thermal properties from given force constants (7 atoms): 3 s on 4 vCPUs (AMD EPYC).", "phonopy, phonon density of states from given force constants (7 atoms): 3 s on 4 vCPUs (AMD EPYC).", "phonopy, phonon dispersion from given force constants (7 atoms): 2 s on 4 vCPUs (AMD EPYC).", "Together these used 2.1 vCPU-hours."]}}